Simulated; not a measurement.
{"formula": "Rb2Pd(NO2)2Cl2", "space_group": "Cmce", "property": "Bader charges", "method": {"name": "r²SCAN, with Bader's analysis of the density", "program": "our DFT code", "known_error": "In our tests on over 100 crystals, our DFT code's and VASP's mean charges of an element differed by 0.01 e in the median, and by about 0.3 e at most, in perchlorates, where our DFT code's match a calculation with all the electrons."}, "notes": ["A Bader charge is not an oxidation state: in a salt it's usually smaller, and in an alloy it also counts how the atoms share the space.", "Our own script averages the atoms' charges, and gives any maximum of the density on a bond between two like atoms of a non-metal or metalloid to those atoms.", "The remaining notes are on the crystal's structure and ground state.", "In our tests on compounds of Rh, Ir, Pd, Pt or Au with oxygen or a halogen, the gap in r²SCAN was typically 30 to 50% narrower than HSE06's, which may itself be too wide."], "values": {"mean_charges_e": {"Rb": 0.9, "Pd": 0.75, "N": 0.49, "Cl": -0.61, "O": -0.58}, "mean_basin_volumes_Å3": {"Rb": 27.7, "Pd": 16.6, "N": 7.7, "Cl": 29.1, "O": 17.2}}, "structure": {"cell": {"a": 15.186, "b": 7.646, "c": 7.745}, "sites": [["Rb", "8d", 0.3632, 0, 0], ["Pd", "4a", 0, 0, 0], ["N", "8d", 0.1332, 0, 0], ["Cl", "8f", 0, 0.2146, 0.2151], ["O", "16g", 0.1741, 0.104, 0.9075]], "relaxed_in": "r²SCAN", "starting_structure": "a measured one from the Crystallography Open Database"}, "ground_state": {"method": "r²SCAN", "program": "our DFT code", "energy_above_hull_meV_per_atom": 48, "magnetic_order": "none"}, "notes_on_the_results": {"notes": ["The basins leave out 5% of the cell, where the density is under 0.001 electrons per bohr³."]}, "run_times": {"this_property": ["Our DFT code, r²SCAN single point with Bader charges (22 atoms, 90 k-points): 36 s on 4 vCPUs (AMD EPYC)."]}}